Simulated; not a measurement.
{"material": "amorphous SiO₂/largely crystalline HfO₂ with an oxide layer of 75% Ce and 25% Ga", "family": "dipole layers between amorphous silica and largely crystalline hafnia", "design": {"dopant": "Ce", "codopant": "Ga", "share": 25}, "added_cations_1e14_per_cm2": {"Ce": 5.44, "Ga": 1.81}, "method": "Learned potentials made this structure. NEP89 quenched the two films, and PET-MAD relaxed them, and then, with every mass set to 25 u, melted the middle of the stack at 5000 K, held it at 3200 K for 4.5 ps, cooled it to 1400 K in 9 ps and then to 100 K, and relaxed it. r²SCAN at 500 eV (PAW, Γ point, dipole correction) then relaxed it for up to 12 steps, towards 0.12 eV/Å. Atoms tagged 0 stayed where the potentials put them, and those tagged 2 moved as one body. The undoped stacks' and crystalline oxides' values were calculated beforehand in the DFT code, with the same PAW files. A threshold shift is the vacuum step of a blank, which is the same stack with a layer of HfO₂, less this stack's.", "check_against_measurements": "This method missed its check: for six elements, differences between mean shifts were 0.32 V off, where 0.25 was allowed and predicting no change gives 0.44. That supports a large change's direction, and not its size. The other quantities are unchecked. No measured shift was compared for Ce. No measured shift was compared for Ga.", "limits": "There is no silicon channel, gate metal or fixed charge, and the layer was put at the interface by hand. The potentials have no explicit long-range electrostatics. PET-MAD's energies favour large dipoles more than r²SCAN's do, so it probably exaggerates differences between layers. The slab's free faces can set its gap. The melt's height is fixed by an assumed volume for each oxide, which the added thickness mostly repeats.", "note": "This is one small glass. Its step scatters from glass to glass by 0.6 to 1.2 V, depending on the layer, so only the mean of many is a prediction. A state's shares are as the DFT code divides it among the atoms, and another division would give other shares.", "zero_of_the_shifts": "The blank only adds HfO₂ to HfO₂, which should shift nothing, yet its vacuum step lies 0.26 ± 0.05 V from that of the stack with no layer, for an unknown cause. So the zero of these shifts is unsure by about that much, and those from the blank were mostly more negative than the measured ones.", "threshold_shift_of_all_cells_V": {"mean": -0.463, "standard_error": 0.065, "cells": 123, "mean_from_the_stack_with_no_layer": -0.201}, "r2SCAN": {"vacuum_step_hafnia_less_silica_eV": -1.677, "slab_gap_eV": 1.364, "highest_filled_state_shares": {"Si": 0.0, "O": 0.95, "Hf": 0.04, "Ce": 0.0, "Ga": 0.0}, "lowest_empty_state_shares": {"Si": 0.0, "O": 0.04, "Hf": 0.0, "Ce": 0.96, "Ga": 0.0}, "threshold_shift_V": -0.255, "largest_force_left_eV_per_angstrom": 0.103, "dopants": {"Ce": {"effective_coordination_number": 5.39, "oxygen_bond_angstrom": 2.261, "share_of_its_oxygens_on_Si": 0.36, "share_of_its_oxygens_on_Hf": 0.72}, "Ga": {"effective_coordination_number": 3.9, "oxygen_bond_angstrom": 1.851, "share_of_its_oxygens_on_Si": 0.14, "share_of_its_oxygens_on_Hf": 1.0}}, "Si_O_Si_bridges": 42, "oxygens_on_one_Si": 12, "O_O_bonds": 0}, "structure_from_the_learned_potentials": {"cell_angstrom": [10.5, 10.5, 29.0], "elements": "Si O O O O Si Si O O O Si O Si O O Si Si O Si Si O O O O O O O Si O O Si O O O O O O O Si O Si Si O O Si O Si O O O O Si O O O O Si O O O Si O O Si O O Si O O Si Si Si O Hf Hf O O O O O O O O Hf O Hf O O O O O Hf O Hf O Hf O O O O O Hf Hf O O Hf Hf O O O O O Hf Hf O O O O Hf Hf O O O O Hf Hf O O O O Hf Hf O O Hf Hf O Hf Hf O O O Hf O O O O Ce Ce Ce Ce Ga O O O Ce O Ga O O O Ce O O O O O", "tags": "00000101101101110010101010110010110000110110010101101101111000011010010022122212111111222121212112212111221211122211112212211211122222211221221111111111111111111111111", "positions_angstrom": [[2.89, 8.423, 5.624], [7.888, 6.806, 5.972], [8.286, 2.009, 6.95], [9.665, 8.575, 5.476], [4.387, 8.602, 5.048], [6.447, 2.294, 12.061], [6.776, 9.222, 8.505], [4.097, 3.3, 9.681], [6.712, 10.186, 14.697], [8.072, 8.752, 7.641], [8.88, 0.245, 11.981], [10.391, 5.706, 10.345], [1.938, 3.24, 6.691], [6.999, 10.477, 9.508], [0.171, 7.304, 18.625], [9.158, 4.964, 9.644], [1.843, 8.073, 8.165], [3.144, 2.26, 6.211], [7.414, 5.313, 12.153], [1.388, 6.0, 6.166], [4.899, 7.949, 13.881], [4.971, 0.527, 5.458], [2.357, 9.305, 12.271], [1.742, 9.541, 5.266], [0.536, 4.691, 12.838], [8.966, 5.626, 8.16], [6.735, 3.84, 12.558], [0.092, 0.573, 17.192], [0.643, 9.047, 7.624], [0.4, 2.81, 6.386], [10.445, 2.022, 9.873], [2.182, 4.626, 5.928], [3.878, 7.173, 11.609], [1.671, 8.63, 20.339], [7.006, 9.18, 5.213], [5.868, 2.868, 5.903], [1.496, 6.551, 7.697], [10.315, 5.756, 5.868], [2.488, 7.974, 11.362], [6.447, 8.184, 9.739], [8.16, 8.385, 6.047], [6.705, 9.428, 10.793], [7.832, 1.464, 12.35], [10.125, 0.452, 5.996], [8.85, 5.644, 6.537], [1.478, 2.302, 10.38], [0.329, 9.528, 6.086], [2.179, 8.196, 9.745], [4.987, 1.571, 7.962], [9.556, 3.374, 9.687], [1.369, 6.939, 11.951], [9.874, 1.693, 6.968], [9.849, 0.963, 10.914], [5.512, 9.849, 11.726], [2.157, 7.042, 5.188], [4.379, 5.291, 13.64], [4.802, 6.683, 12.88], [2.263, 4.738, 10.722], [7.877, 5.162, 10.602], [5.635, 9.435, 7.378], [4.702, 1.822, 6.37], [6.578, 3.609, 8.264], [3.113, 8.473, 7.241], [1.011, 5.437, 11.485], [6.198, 2.244, 10.473], [1.97, 3.516, 8.276], [2.496, 3.452, 9.79], [10.328, 1.296, 8.452], [8.047, 4.34, 6.072], [5.477, 2.67, 9.096], [7.188, 3.207, 6.794], [5.518, 9.542, 5.765], [3.472, 2.221, 22.124], [10.471, 0.751, 23.517], [10.298, 1.643, 19.873], [6.968, 2.22, 22.128], [5.217, 4.708, 23.894], [5.223, 7.149, 23.945], [3.897, 7.543, 17.621], [5.224, 9.958, 23.89], [3.3, 2.158, 18.514], [2.23, 6.115, 19.81], [8.66, 8.706, 20.288], [5.203, 6.097, 17.602], [0.306, 7.934, 14.378], [0.285, 5.42, 19.905], [10.469, 4.749, 21.937], [10.466, 7.472, 22.132], [10.477, 10.0, 21.933], [3.578, 4.722, 17.721], [1.724, 9.955, 23.888], [7.297, 0.816, 16.224], [3.469, 4.749, 21.938], [3.467, 7.877, 19.508], [10.47, 2.223, 22.131], [7.065, 6.214, 20.021], [1.586, 1.041, 20.438], [3.47, 7.47, 22.134], [8.718, 4.708, 23.892], [8.943, 3.237, 20.32], [6.974, 7.468, 22.126], [5.105, 9.908, 13.683], [6.975, 9.824, 19.638], [0.318, 2.072, 17.874], [1.724, 1.896, 23.94], [3.472, 0.75, 23.515], [3.516, 0.892, 20.065], [8.716, 7.153, 23.952], [8.941, 6.053, 20.279], [1.53, 3.674, 20.247], [8.33, 0.888, 19.949], [3.476, 9.995, 21.933], [6.97, 6.002, 23.521], [8.718, 3.338, 22.419], [10.404, 4.759, 18.031], [5.315, 8.576, 20.317], [9.388, 0.659, 16.114], [5.116, 3.346, 20.356], [6.969, 0.753, 23.52], [8.719, 8.588, 22.416], [5.685, 0.918, 19.881], [1.717, 4.705, 23.893], [8.724, 9.961, 23.885], [4.808, 6.032, 19.681], [7.024, 2.551, 19.657], [1.719, 8.586, 22.416], [1.267, 5.863, 15.88], [3.468, 10.312, 14.793], [10.289, 10.317, 18.615], [5.218, 1.901, 23.947], [5.219, 3.34, 22.419], [5.223, 8.586, 22.418], [1.714, 7.147, 23.946], [6.97, 9.998, 21.936], [10.465, 6.001, 23.522], [10.246, 6.002, 14.306], [9.024, 6.25, 16.002], [1.721, 3.338, 22.417], [3.467, 6.0, 23.524], [10.126, 3.95, 15.391], [8.718, 1.901, 23.946], [6.971, 4.746, 21.938], [3.45, 4.392, 19.692], [5.381, 1.66, 16.128], [6.266, 6.424, 12.209], [3.139, 2.86, 15.568], [6.798, 7.125, 18.312], [8.142, 4.242, 16.777], [1.674, 3.836, 16.654], [9.739, 2.373, 14.023], [1.237, 9.792, 14.131], [10.483, 6.475, 17.088], [3.474, 9.929, 18.763], [8.571, 5.634, 13.221], [7.722, 2.726, 15.135], [5.087, 3.507, 14.702], [5.295, 1.794, 13.081], [10.435, 8.793, 19.651], [1.404, 10.452, 16.488], [6.963, 4.56, 18.841], [7.581, 2.335, 17.75], [3.596, 0.701, 16.794], [6.907, 10.071, 17.702], [8.133, 9.383, 11.574], [6.062, 4.93, 16.114], [9.749, 0.062, 13.304], [1.009, 1.651, 14.332]]}, "structure_after_r2SCAN": {"cell_angstrom": [10.5, 10.5, 29.0], "elements": "Si O O O O Si Si O O O Si O Si O O Si Si O Si Si O O O O O O O Si O O Si O O O O O O O Si O Si Si O O Si O Si O O O O Si O O O O Si O O O Si O O Si O O Si O O Si Si Si O Hf Hf O O O O O O O O Hf O Hf O O O O O Hf O Hf O Hf O O O O O Hf Hf O O Hf Hf O O O O O Hf Hf O O O O Hf Hf O O O O Hf Hf O O O O Hf Hf O O Hf Hf O Hf Hf O O O Hf O O O O Ce Ce Ce Ce Ga O O O Ce O Ga O O O Ce O O O O O", "tags": "00000101101101110010101010110010110000110110010101101101111000011010010022122212111111222121212112212111221211122211112212211211122222211221221111111111111111111111111", "positions_angstrom": [[2.89, 8.423, 5.624], [7.888, 6.806, 5.972], [8.286, 2.009, 6.95], [9.665, 8.575, 5.476], [4.387, 8.602, 5.048], [6.446, 2.565, 12.04], [6.776, 9.222, 8.505], [4.1, 3.305, 9.677], [6.748, 10.662, 14.668], [8.072, 8.752, 7.641], [8.83, 0.506, 12.06], [10.452, 5.8, 10.285], [1.938, 3.24, 6.691], [7.014, 10.559, 9.414], [0.225, 8.015, 18.344], [9.194, 5.036, 9.644], [1.843, 8.073, 8.165], [3.144, 2.26, 6.211], [7.43, 5.577, 12.097], [1.388, 6.0, 6.166], [4.992, 8.33, 13.849], [4.971, 0.527, 5.458], [2.204, 9.496, 12.155], [1.742, 9.541, 5.266], [0.525, 4.776, 12.756], [8.966, 5.626, 8.16], [6.654, 4.143, 12.469], [0.126, 1.254, 17.079], [0.643, 9.047, 7.624], [0.4, 2.81, 6.386], [10.445, 2.066, 9.86], [2.182, 4.626, 5.928], [3.884, 7.46, 11.619], [1.698, 9.365, 20.152], [7.006, 9.18, 5.213], [5.868, 2.868, 5.903], [1.496, 6.551, 7.697], [10.315, 5.756, 5.868], [2.43, 8.121, 11.362], [6.444, 8.306, 9.824], [8.16, 8.385, 6.047], [6.675, 9.648, 10.771], [7.877, 1.826, 12.354], [10.125, 0.452, 5.996], [8.85, 5.644, 6.537], [1.474, 2.349, 10.387], [0.329, 9.528, 6.086], [2.124, 8.198, 9.748], [4.987, 1.571, 7.962], [9.567, 3.44, 9.723], [1.389, 6.993, 12.012], [9.874, 1.693, 6.968], [9.833, 1.05, 10.932], [5.464, 10.136, 11.658], [2.157, 7.042, 5.188], [4.366, 5.701, 13.643], [4.861, 7.055, 12.867], [2.31, 4.796, 10.691], [7.909, 5.34, 10.567], [5.635, 9.435, 7.378], [4.702, 1.822, 6.37], [6.578, 3.609, 8.264], [3.113, 8.473, 7.241], [1.057, 5.507, 11.421], [6.219, 2.326, 10.473], [1.97, 3.516, 8.276], [2.507, 3.476, 9.782], [10.328, 1.296, 8.452], [8.047, 4.34, 6.072], [5.48, 2.679, 9.083], [7.188, 3.207, 6.794], [5.518, 9.542, 5.765], [3.533, 3.012, 21.95], [10.533, 1.542, 23.343], [10.35, 2.36, 19.77], [7.029, 3.011, 21.954], [5.278, 5.499, 23.719], [5.284, 7.94, 23.77], [3.947, 8.295, 17.437], [5.285, 10.748, 23.716], [3.286, 2.811, 18.265], [2.282, 6.886, 19.614], [8.702, 9.424, 20.109], [5.244, 6.828, 17.363], [0.326, 8.35, 14.254], [0.333, 6.152, 19.714], [10.53, 5.539, 21.762], [10.527, 8.263, 21.957], [10.538, 10.79, 21.758], [3.652, 5.41, 17.549], [1.786, 10.746, 23.713], [7.338, 1.403, 16.106], [3.53, 5.54, 21.764], [3.527, 8.633, 19.335], [10.531, 3.014, 21.956], [7.137, 6.984, 19.806], [1.659, 1.813, 20.315], [3.531, 8.26, 21.96], [8.779, 5.499, 23.718], [9.042, 4.005, 20.136], [7.035, 8.259, 21.951], [5.17, 10.318, 13.635], [7.035, 10.594, 19.527], [0.385, 2.749, 17.737], [1.785, 2.687, 23.766], [3.534, 1.541, 23.341], [3.575, 1.704, 19.908], [8.777, 7.943, 23.777], [9.015, 6.824, 20.082], [1.613, 4.44, 20.056], [8.38, 1.648, 19.849], [3.537, 10.785, 21.759], [7.031, 6.793, 23.346], [8.779, 4.129, 22.245], [10.485, 5.445, 17.857], [5.411, 9.296, 20.138], [9.432, 1.362, 15.998], [5.138, 4.093, 20.174], [7.03, 1.544, 23.345], [8.781, 9.379, 22.242], [5.734, 1.678, 19.697], [1.779, 5.495, 23.718], [8.785, 10.752, 23.71], [4.877, 6.799, 19.454], [7.083, 3.305, 19.515], [1.78, 9.376, 22.242], [1.355, 6.376, 15.68], [3.512, 10.71, 14.7], [10.299, 11.027, 18.499], [5.279, 2.692, 23.772], [5.28, 4.131, 22.244], [5.284, 9.377, 22.243], [1.775, 7.938, 23.772], [7.032, 10.789, 21.761], [10.526, 6.791, 23.348], [10.375, 6.383, 14.097], [9.127, 6.755, 15.743], [1.782, 4.129, 22.242], [3.528, 6.791, 23.349], [10.23, 4.401, 15.285], [8.779, 2.692, 23.772], [7.032, 5.537, 21.763], [3.521, 5.21, 19.546], [5.424, 2.221, 16.044], [6.317, 6.725, 12.204], [3.134, 3.35, 15.471], [6.878, 7.76, 18.032], [8.191, 4.852, 16.605], [1.759, 4.414, 16.63], [9.801, 2.836, 13.894], [1.248, 10.219, 14.01], [10.561, 7.114, 16.833], [3.538, 10.666, 18.67], [8.636, 5.853, 13.122], [7.709, 3.303, 14.993], [5.164, 3.967, 14.643], [5.306, 2.078, 13.068], [10.469, 9.454, 19.443], [1.404, 11.069, 16.371], [7.062, 5.261, 18.706], [7.61, 2.988, 17.613], [3.587, 1.244, 16.656], [6.996, 10.701, 17.591], [8.04, 9.667, 11.662], [6.122, 5.513, 15.976], [9.667, 0.381, 13.401], [1.073, 1.988, 13.989]]}, "run_times": ["melt and quench of 2 cells with the learned potential PET-MAD, 64 runs (167 atoms): 2,063 to 5,001 s each on 4 vCPUs (AMD EPYC, Intel Xeon).", "r²SCAN relaxation, 128 runs (167 atoms): 434 to 13,799 s each on 16 vCPUs (AMD EPYC, Intel Xeon).", "HSE06 single point, 4 runs (167 atoms): 563 to 1,136 s each on 16 vCPUs (AMD EPYC, Intel Xeon)."]}